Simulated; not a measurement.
{"formula": "MoO3", "space_group": "P2_1/c", "property": "vacancy", "of": {"defect": "Mo vacancy", "site": ["Mo", "4e", 0.4589, 0.5349, 0.7083], "charge": 0}, "method": {"name": "r²SCAN supercell, relaxed in a fixed cell", "program": "dft", "known_error": "In 25 pure metals the vacancy's energy was 0.3 eV from the measured one on average and up to 1.1 eV off, and five vacancies other than O's in compounds with a gap were 0.2 to 1.1 eV too low; no alloy or metallic compound was checked, and of magnetic compounds only two oxides, whose O vacancies were 0.3 and 0.9 eV too high."}, "notes": ["Those differ slightly, which adds to the error of any difference between the runs, and can by itself fail a check.", "It is in a supercell of 64 atoms that repeats every 10.5 Å.", "In the compound the chemical potential of Mo is at most its element's, and wherever it is lower, the vacancy costs less by as much.", "Only the neutral defect was calculated, though in a crystal with a gap a charged one may cost less.", "An element's sites are numbered in the order in which the structure lists them.", "The remaining notes are on the crystal's structure and ground state.", "The gap in r²SCAN is typically 20 to 30% too narrow, by our tests."], "structure": {"cell": {"a": 7.192, "b": 7.62, "c": 10.526, "beta": 131.97}, "sites": [["Mo", "4e", 0.0389, 0.0436, 0.2871], ["Mo", "4e", 0.4589, 0.5349, 0.7083], ["O", "4e", 0.0221, 0.239, 0.7294], ["O", "4e", 0.2073, 0.0139, 0.9976], ["O", "4e", 0.2136, 0.0538, 0.5039], ["O", "4e", 0.284, 0.5351, 0.2835], ["O", "4e", 0.2864, 0.5357, 0.7883], ["O", "4e", 0.4894, 0.739, 0.2071]], "relaxed_in": "r²SCAN", "starting_structure": "a calculated one from the Materials Project"}, "values": {"formation_energy_with_its_atom_put_in_its_element_eV": 11.49, "the_same_with_no_atom_moved_eV": 17.6, "element_as": "bcc Mo (space group Im-3m)", "change_of_net_moment_muB": 2.0}, "ground_state": {"method": "r²SCAN", "program": "dft", "energy_above_hull_meV_per_atom": 0, "magnetic_order": "none"}, "notes_on_the_results": {"notes": ["Of the sites that DFT relaxed, the cheapest is Mo2.", "Relaxing moves the nearest atoms: 4 O by between 0.82 Å inwards and 0.93 Å outwards. That counts only the distance from the site, and the whole move is up to 1.39 Å. The distances that shorten by 0.4 Å or more, to under 3.6 Å, are 1 O–O from 2.73 to 1.20 Å, 1 O–O from 2.62 to 1.46 Å, 1 Mo–O from 3.67 to 2.97 Å, 1 Mo–O from 4.55 to 3.45 Å, 1 O–O from 3.11 to 2.62 Å, 1 O–O from 3.99 to 3.00 Å and 7 more, which may include new bonds.", "The crystal's gap in r²SCAN is 1.95 eV, and the vacancy leaves 2.0 electrons in it, about 0.4 eV above the valence band.", "One Mo lies 7.2 Å away, about as far as the supercell reaches, yet its bond to one O, which is 5.4 Å from the defect, goes from 1.91 to 2.07 Å. So the distortion may be that of the defect and its copies together, and a lone one's may differ. A learned potential (PET-OMat) gave DFT its first guesses. It also pushed the atoms around this vacancy to look for other minima, and the lowest that it reached in that way led DFT to the same energy as another starting structure. DFT also started from the undistorted crystal, and that gave the form that counts. 12 further starting structures for DFT had a new bond or two between the vacancy's anions. Those gave no clearly lower form. Also relaxed: Mo2 from its first guess, 0.18 eV higher (its largest move is O's 1.58 Å and its shortest new contact is O–O at 1.23 Å); Mo1 from a starting structure with bonded anions, 0.23 eV higher (its largest move is O's 1.55 Å, its shortest new contact is O–O at 1.20 Å and its highest filled level lies about 0.6 eV above the valence band); Mo2 from a starting structure with bonded anions, 0.25 eV higher (its largest move is O's 1.48 Å and its shortest new contact is O–O at 1.23 Å); Mo1 from its first guess, 0.31 eV higher; Mo1 from a pushed guess, 0.34 eV higher; Mo1 from a starting structure with bonded anions, 0.39 eV higher; Mo1 from a starting structure with bonded anions, 0.55 eV higher; Mo1 from a starting structure with bonded anions, 0.60 eV higher; Mo1 from the undistorted crystal, 1.20 eV higher; Mo1 from a starting structure with bonded anions, 1.66 eV higher; Mo2 from a starting structure with bonded anions, 1.82 eV higher; Mo2 from a starting structure with bonded anions, 2.41 eV higher."]}, "run_times": {"this_property": ["The learned potential PET-OMat, relaxations of a supercell with a vacancy (63 atoms, 2 defect positions): 2.4 min on 16 vCPUs (Intel Xeon).", "r²SCAN relaxation in a fixed cell, 25 runs (8 k-points): from 29 s (64 atoms, 7 steps) to 2.8 min (63 atoms, spin-polarised, 27 steps) on 16 vCPUs (AMD EPYC), summing to 40 min.", "r²SCAN single point, 34 runs: from 7 s (32 atoms, 54 k-points) to 64 s (63 atoms, 3×3×3 k-mesh, spin-polarised) on 16 vCPUs, summing to 20 min.", "r²SCAN single point (32 atoms, 16 k-points): 21 s on 4 vCPUs (Intel Xeon Platinum 8259CL).", "r²SCAN single point, 6 runs (63 atoms, 8 k-points, spin-polarised): 58 to 88 s each on 16 vCPUs (AMD EPYC), summing to 7.2 min.", "Together these used 19 vCPU-hours.", "Its runs, timed or not, include those on the perfect crystal, but not any shared ones behind its element's energy."]}}